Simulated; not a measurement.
{"formula": "Pu2Rh3As", "space_group": "R-3m", "property": "plasma frequency and Fermi velocity", "method": {"name": "r²SCAN", "program": "The DFT code and BoltzTraP2 26.3.1", "known_error": "In our tests on 28 metals, its plasma frequencies missed the measured ones by 13% in the median and were mostly too high, most of all in the magnets Fe and FeSn, at 1.7 and 2.6 times the measured."}, "notes": ["BoltzTraP2 interpolated the bands from 5625 irreducible k-points. The sums over the Fermi surface are at 300 K, without spin–orbit coupling, averaged over magnetic domains. The plasma frequency is Drude's, unscreened. All electrons are taken to have one mean free path λ, which isn't calculated. Correlations that make electrons heavier are left out.", "In reality an actinide's 5f bands are much changed by spin–orbit coupling and by correlation, which are left out, so these figures are only a rough guide wherever those bands reach the Fermi level.", "These are the figures of the magnetic order that is given, and can change much with that order.", "The remaining notes are on the crystal's structure and ground state.", "A partly filled 5f shell has several states in r²SCAN, and a calculation can end in one that is up to 0.1 eV per atom above the lowest, with another gap and another ranking of the magnetic orders. In our tests, r²SCAN's volumes for metals with moments on plutonium ran from 6% too small to 10% too large.", "The ground state's moments on plutonium are the spins alone, without the orbital moments that spin–orbit coupling brings. The real moments on plutonium, and their order, may be quite different, and in many such metals they vanish.", "DFT can miss strong correlation in the 5f bands of plutonium, so the real states at the Fermi level may be quite different.", "r²SCAN can give a metal moments that are too large, or that the real one lacks, and can choose the wrong order."], "caution": "The crystal's structure or ground state is in some doubt; see the notes after the results.", "values": {"plasma_frequency_eV": 2.83, "rms_fermi_velocity_1e5_m_per_s": 2.53, "resistivity_times_mean_free_path_1e-16_ohm_m2": 17.9, "lowest_plasma_frequency_eV": 2.65, "highest_plasma_frequency_eV": 3.18, "resistivity_times_mean_free_path_along_best_axis_1e-16_ohm_m2": 13.9, "resistivity_times_mean_free_path_along_worst_axis_1e-16_ohm_m2": 21.0}, "structure": {"cell": {"a": 5.597, "c": 11.702}, "sites": [["Pu", "6c", 0, 0, 0.3803], ["Rh", "9d", 0.5, 0, 0.5], ["As", "3a", 0, 0, 0]], "relaxed_in": "r²SCAN", "starting_structure": "a calculated one from the Alexandria database"}, "ground_state": {"method": "r²SCAN", "program": "dft", "energy_above_hull_meV_per_atom": 15, "magnetic_order": "antiferromagnetic"}, "notes_on_the_results": {"notes": ["The plasma frequency is 2.65 eV in the ab plane and 3.18 along c, with a root mean square of 2.83. On their own k-mesh, these sums have 0.85 states per eV and atom at the Fermi level.", "The resistivity times λ is 21.0 × 10⁻¹⁶ Ω m² in the ab plane and 13.9 along c, with a harmonic mean of 17.9.", "The remaining notes are on the crystal's structure and ground state.", "In its magnetic order, a distortion strains the crystal by up to 0.6% and shifts atoms by up to 0.02 Å, which is averaged out in the structure that is given."]}, "run_times": {"this_property": ["r²SCAN single point with band energies, 26 runs (12 atoms, 420 k-points, spin-polarised): from 3.4 min (bands at 104 k-points) to 9.8 min (bands at 368 k-points) on 16 vCPUs (Intel Xeon), summing to 2.6 h.", "BoltzTraP2, band interpolation and Boltzmann transport, 4 runs (12 atoms, 22 bands): from 5 s (104 irreducible k-points) to 25 s (2,065 irreducible k-points) on 4 vCPUs (AMD EPYC), summing to 48 s.", "BoltzTraP2, band interpolation and Boltzmann transport (12 atoms, 22 bands, 5,625 irreducible k-points): 91 s on 32 vCPUs (AMD EPYC).", "Together these used 43 vCPU-hours."]}}